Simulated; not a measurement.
{"formula": "Cs2RbAg3Sb2", "space_group": "R-3m", "property": "Bader charges", "method": {"name": "r²SCAN+rVV10, with Bader's analysis of the density", "program": "our DFT code", "known_error": "In our tests on over 100 crystals, our DFT code's and VASP's mean charges of an element differed by 0.01 e in the median, and by about 0.3 e at most, in perchlorates, where our DFT code's match a calculation with all the electrons."}, "notes": ["A Bader charge is not an oxidation state: in a salt it's usually smaller, and in an alloy it also counts how the atoms share the space.", "Our own script averages the atoms' charges, and gives any maximum of the density on a bond between two like atoms of a non-metal or metalloid to those atoms.", "The values leave out spin–orbit coupling.", "The remaining notes are on the crystal's structure and ground state.", "The gap in r²SCAN+rVV10 is typically 20 to 30% too narrow, by our tests."], "values": {"mean_charges_e": {"Cs": 0.69, "Rb": 0.79, "Ag": -0.22, "Sb": -0.75}, "mean_basin_volumes_Å3": {"Cs": 37.4, "Rb": 33.5, "Ag": 28.8, "Sb": 44.9}}, "structure": {"cell": {"a": 6.561, "c": 22.902}, "sites": [["Cs", "6c", 0, 0, 0.4143], ["Rb", "3a", 0, 0, 0], ["Ag", "9d", 0.5, 0, 0.5], ["Sb", "6c", 0, 0, 0.2509]], "relaxed_in": "r²SCAN+rVV10", "starting_structure": "a calculated one from the Open Quantum Materials Database"}, "ground_state": {"method": "r²SCAN+rVV10", "program": "our DFT code", "energy_above_hull_meV_per_atom": 33, "magnetic_order": "none"}, "run_times": {"this_property": ["Our DFT code, r²SCAN+rVV10 single point with Bader charges (8 atoms, 196 k-points): 31 s on 4 vCPUs (Intel Xeon)."]}}